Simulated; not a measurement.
{"formula": "CH5N7O3", "space_group": "C2/c", "property": "spin–orbit splittings at the band edges", "method": {"name": "r²SCAN with spin–orbit coupling", "program": "dft", "known_error": "In our tests on 11 semiconductors with no atom heavier than tellurium, r²SCAN's split-off energies were typically 5% under the measured ones (in Carrier and Wei, arXiv:cond-mat/0403409), while its gaps are usually too narrow, and its spin splittings have had only one test against measurement (Sakano et al., arXiv:1205.3005)."}, "notes": ["The bands, and so the gap, were made self-consistent with spin–orbit coupling, with no atom moved.", "The crystal has an inversion, which with time reversal keeps every level twofold, so no band's spins are split.", "Coordinates of k are in the reciprocal axes of the conventional cell.", "The remaining notes are on the crystal's structure and ground state.", "In a crystal of molecules, the gap in r²SCAN+rVV10 was typically 35 to 45% narrower than by G₀W₀ in our tests."], "values": {"r²SCAN_gap_without_the_coupling_eV": 3.88, "r²SCAN_gap_with_the_coupling_eV": 3.88, "valence_top_at": "zone-boundary point k = (1, 0, 0)", "conduction_bottom_at": "near k = (1, 0.44, −0.06)", "valence_spin_splitting_meV": 0, "valence_spin_splitting_coefficient_α_eV_Å": 0, "conduction_spin_splitting_meV": 0, "conduction_spin_splitting_coefficient_α_eV_Å": 0}, "structure": {"cell": {"a": 17.405, "b": 5.068, "c": 14.17, "beta": 110.81}, "sites": [["C", "8f", 0.1288, 0.156, 0.245], ["H", "8f", 0.0408, 0.0519, 0.6336], ["H", "8f", 0.0712, 0.1768, 0.7565], ["H", "8f", 0.1294, 0.4164, 0.1232], ["H", "8f", 0.159, 0.1238, 0.4665], ["H", "8f", 0.2396, 0.0352, 0.9577], ["O", "8f", 0.0368, 0.2264, 0.9806], ["O", "8f", 0.0483, 0.4642, 0.8586], ["O", "8f", 0.13, 0.4696, 0.5134], ["N", "8f", 0.0707, 0.4057, 0.9491], ["N", "8f", 0.0759, 0.035, 0.7084], ["N", "8f", 0.1463, 0.367, 0.1996], ["N", "8f", 0.1792, 0.1813, 0.342], ["N", "8f", 0.18, 0.0167, 0.4194], ["N", "8f", 0.206, 0.5121, 0.2676], ["N", "8f", 0.2252, 0.4048, 0.3534]], "relaxed_in": "r²SCAN+rVV10", "starting_structure": "a measured one from the Crystallography Open Database"}, "ground_state": {"method": "r²SCAN+rVV10", "program": "dft", "energy_above_hull_meV_per_atom": 483, "magnetic_order": "none"}, "notes_on_the_results": {"notes": ["Without the coupling, neither edge is a threefold level that lies clear of the other bands, so no split-off energy is given.", "The remaining notes are on the crystal's structure and ground state.", "Its volume ends 7% smaller than in the measured structure from which it began. The calculation leaves out thermal and zero-point expansion."]}, "run_times": {"this_property": ["r²SCAN single point, 2 runs (64 atoms): 5 s (25 k-points) and 26 s (80 k-points) on 16 vCPUs.", "r²SCAN single point with band energies, 2 runs (64 atoms, 25 k-points): 21 s (bands at 22 k-points) and 49 s (bands at 63 k-points) on 16 vCPUs (Intel Xeon).", "r²SCAN+SOC single point with band energies (64 atoms, 25 k-points, with a search for the band edges over many further k-points): 50 s on 16 vCPUs (Intel Xeon).", "Together these used 40 vCPU-minutes."]}}